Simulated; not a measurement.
{"formula": "Ca6LaTe8", "space_group": "Fm-3m", "property": "Bader charges", "method": {"name": "r²SCAN+rVV10, with Bader's analysis of the density", "program": "our DFT code", "known_error": "In our tests on over 100 crystals, our DFT code's and VASP's mean charges of an element differed by 0.01 e in the median, and by about 0.3 e at most, in perchlorates, where our DFT code's match a calculation with all the electrons."}, "notes": ["Sites are numbered by element in the order of the structure's list, and are given only where an element's atoms differ by 0.05 e or more.", "A Bader charge is not an oxidation state: in a salt it's usually smaller, and in an alloy it also counts how the atoms share the space.", "Our own script averages the atoms' charges, and gives any maximum of the density on a bond between two like atoms of a non-metal or metalloid to those atoms.", "Electrons between the atoms, as in an electride, count as an atom's unless the density has a maximum there.", "The values leave out spin–orbit coupling."], "caution": "The crystal's structure or ground state is in some doubt; see the notes after the results.", "structure": {"cell": {"a": 12.673}, "sites": [["Ca", "24d", 0, 0.25, 0.25], ["La", "4a", 0, 0, 0], ["Te", "8c", 0.25, 0.25, 0.25], ["Te", "24e", 0.2534, 0, 0]], "relaxed_in": "r²SCAN+rVV10", "starting_structure": "a calculated one from the Alexandria database"}, "values": {"mean_charges_e": {"Ca": 1.47, "La": 1.7, "Te": -1.32}, "charges_of_unlike_sites_e": {"Te1": -1.45, "Te2": -1.27}, "mean_basin_volumes_Å3": {"Ca": 14.8, "La": 23.2, "Te": 49.6}}, "ground_state": {"method": "r²SCAN+rVV10", "program": "our DFT code", "energy_above_hull_meV_per_atom": 103, "magnetic_order": "none"}, "notes_on_the_results": {"notes": ["The remaining notes are on the crystal's structure and ground state.", "The ground state's Fermi level lies about 0.3 eV below a gap of about 1.8 eV, with 1 hole between them for every 15 atoms.", "Spin–orbit coupling takes the ground state's density of states at the Fermi level from 0.51 to 0.33 per eV per atom. So large a change may come from a sharp peak, and is then unreliable."]}, "run_times": {"this_property": ["Our DFT code, r²SCAN+rVV10 single point with Bader charges (15 atoms, 6×6×6 k-mesh): 46 s on 4 vCPUs (Intel Xeon)."]}}